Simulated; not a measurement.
{"formula": "CaNbO2N", "space_group": "Pmc2_1", "property": "electric field gradients and quadrupole couplings", "method": {"name": "r²SCAN", "program": "dft", "known_error": "In our tests on 74 crystals, 83 quadrupole couplings of various elements lay typically 10% from the measured ones, and within 25% four times in five, though small ones can be far off."}, "notes": ["The gradients are for atoms at rest. Vzz is the tensor's principal value of largest size. A coupling is the size of eQVzz/h, for the isotope's tabulated quadrupole moment Q (Stone, IAEA, INDC(NDS)-0833, 2021). A site's number counts its element's sites in the structure's order.", "The remaining notes are on the crystal's structure and ground state.", "The gap in r²SCAN is typically 20 to 30% too narrow, by our tests."], "caution": "Some of these results are doubtful; see the notes after them.", "structure": {"cell": {"a": 7.794, "b": 5.575, "c": 5.719}, "sites": [["Ca", "2a", 0, 0.2376, 0], ["Ca", "2b", 0.5, 0.2525, 0.0872], ["Nb", "4c", 0.2547, 0.2632, 0.5567], ["O", "2a", 0, 0.3345, 0.5433], ["O", "2b", 0.5, 0.1537, 0.4954], ["O", "4c", 0.2035, 0.039, 0.222], ["N", "4c", 0.2965, 0.4602, 0.8126]], "relaxed_in": "r²SCAN", "starting_structure": "a calculated one from the Open Quantum Materials Database"}, "values": {"sites": {"Ca1": {"Vzz_1e21_V_per_m2": 3.06, "asymmetry": 0.49, "isotope": "43Ca", "quadrupole_coupling_size_MHz": 3.02, "highest_NQR_line_MHz": 0.631}, "Ca2": {"Vzz_1e21_V_per_m2": -1.32, "asymmetry": 0.98, "isotope": "43Ca", "quadrupole_coupling_size_MHz": 1.3, "highest_NQR_line_MHz": 0.251}, "Nb": {"Vzz_1e21_V_per_m2": -6.13, "asymmetry": 0.46, "Vzz_axis": "towards a neighbouring O", "isotope": "93Nb", "quadrupole_coupling_size_MHz": 47.4, "highest_NQR_line_MHz": 7.76}, "O1": {"Vzz_1e21_V_per_m2": 2.04, "asymmetry": 0.81, "isotope": "17O", "quadrupole_coupling_size_MHz": 1.26, "highest_NQR_line_MHz": 0.344}, "O2": {"Vzz_1e21_V_per_m2": 2.07, "asymmetry": 0.85, "isotope": "17O", "quadrupole_coupling_size_MHz": 1.28, "highest_NQR_line_MHz": 0.348}, "O3": {"Vzz_1e21_V_per_m2": -2.55, "asymmetry": 0.26, "isotope": "17O", "quadrupole_coupling_size_MHz": 1.58, "highest_NQR_line_MHz": 0.467}, "N": {"Vzz_1e21_V_per_m2": -3.04, "asymmetry": 0.26, "isotope": "14N", "quadrupole_coupling_size_MHz": 1.5, "highest_NQR_line_MHz": 1.23}}}, "ground_state": {"method": "r²SCAN", "program": "dft", "energy_above_hull_meV_per_atom": 2, "magnetic_order": "none"}, "notes_on_the_results": {"notes": ["By Löwdin's projections, Nb's d orbitals hold 3.25 electrons, and dxy + dx²−y² − (dxz + dyz)/2 − dz² is 0.00, with z along the axis of Vzz. These counts move charge from anions to cations, so they compare only between sites with like neighbours, and to about 0.03 electron. A positive imbalance makes Vzz more positive, but uneven p orbitals, which aren't counted, often outweigh it.", "Where the asymmetry is near 1, Vzz's sign and axis say little."]}, "run_times": {"this_property": ["r²SCAN single point with electric field gradients (20 atoms, 150 k-points): 24 s on 4 vCPUs (AMD EPYC).", "r²SCAN single point (20 atoms, 150 k-points): 30 s on 4 vCPUs (AMD EPYC).", "Together these used 3.6 vCPU-minutes."]}}